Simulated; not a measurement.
{"formula": "MgMoF5", "space_group": "C2/c", "property": "Bader charges", "method": {"name": "r²SCAN+U (U = 2.7 eV on Mo), with Bader's analysis of the density", "program": "our DFT code", "known_error": "In our tests on over 100 crystals, our DFT code's and VASP's mean charges of an element differed by 0.01 e in the median, and by about 0.3 e at most, in perchlorates, where our DFT code's match a calculation with all the electrons."}, "notes": ["A Bader charge is not an oxidation state: in a salt it's usually smaller, and in an alloy it also counts how the atoms share the space.", "Our own script averages the atoms' charges, and gives any maximum of the density on a bond between two like atoms of a non-metal or metalloid to those atoms.", "The remaining notes are on the crystal's structure and ground state.", "The gap in r²SCAN+U may be too narrow, but a U on Mo or W can also open a gap in a crystal that is really a metal.", "r²SCAN+U can choose the wrong magnetic order, or give one to a crystal that really has none."], "caution": "The crystal's structure or ground state is in some doubt; see the notes after the results.", "values": {"mean_charges_e": {"Mg": 1.81, "Mo": 2.21, "F": -0.8}, "mean_basin_volumes_Å3": {"Mg": 4.8, "Mo": 13.3, "F": 15.2}}, "structure": {"cell": {"a": 8.637, "b": 6.405, "c": 7.533, "beta": 115.15}, "sites": [["Mg", "4e", 0, 0.4783, 0.25], ["Mo", "4a", 0, 0, 0], ["F", "4e", 0, 0.1427, 0.25], ["F", "8f", 0.0198, 0.3112, 0.9488], ["F", "8f", 0.243, 0.4543, 0.3557]], "relaxed_in": "r²SCAN+U (U = 2.7 eV on Mo)", "starting_structure": "a calculated one from the Alexandria database"}, "ground_state": {"method": "r²SCAN+U", "program": "our DFT code", "energy_above_hull_meV_per_atom": 69, "magnetic_order": "antiferromagnetic"}, "notes_on_the_results": {"notes": ["The remaining notes are on the crystal's structure and ground state.", "In rougher runs, whose k-points may differ, another magnetic order lies only 2.4 meV per Mo above the one that is given, and has a gap in r²SCAN+U that is about 0.3 eV narrower."]}, "run_times": {"this_property": ["Our DFT code, r²SCAN+U single point with Bader charges (14 atoms, 245 k-points, spin-polarised): 31 s on 16 vCPUs (AMD EPYC)."]}}